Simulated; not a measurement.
{"formula": "Sr2NiRh3Sn4", "space_group": "P-4m2", "property": "Bader charges", "method": {"name": "r²SCAN, with Bader's analysis of the density", "program": "our DFT code", "known_error": "In our tests on over 100 crystals, our DFT code's and VASP's mean charges of an element differed by 0.01 e in the median, and by about 0.3 e at most, in perchlorates, where our DFT code's match a calculation with all the electrons."}, "notes": ["Sites are numbered by element in the order of the structure's list, and are given only where an element's atoms differ by 0.05 e or more.", "A Bader charge is not an oxidation state: in a salt it's usually smaller, and in an alloy it also counts how the atoms share the space.", "Our own script averages the atoms' charges, and gives any maximum of the density on a bond between two like atoms of a non-metal or metalloid to those atoms.", "Electrons between the atoms, as in an electride, count as an atom's unless the density has a maximum there.", "The values leave out spin–orbit coupling."], "values": {"mean_charges_e": {"Sr": 1.42, "Ni": -0.4, "Rh": -1.03, "Sn": 0.17}, "charges_of_unlike_sites_e": {"Rh1": -0.9, "Rh2": -1.1, "Sn1": 0.26, "Sn2": 0.26, "Sn3": 0.07}, "mean_basin_volumes_Å3": {"Sr": 18.9, "Ni": 17.7, "Rh": 24.2, "Sn": 23.1}}, "structure": {"cell": {"a": 4.59, "c": 10.458}, "sites": [["Sr", "2g", 0, 0.5, 0.2412], ["Ni", "1a", 0, 0, 0], ["Rh", "1b", 0.5, 0.5, 0], ["Rh", "2g", 0, 0.5, 0.6301], ["Sn", "1c", 0.5, 0.5, 0.5], ["Sn", "1d", 0, 0, 0.5], ["Sn", "2g", 0, 0.5, 0.8828]], "relaxed_in": "r²SCAN", "starting_structure": "a calculated one from the Alexandria database"}, "ground_state": {"method": "r²SCAN", "program": "our DFT code", "energy_above_hull_meV_per_atom": 36, "magnetic_order": "none"}, "run_times": {"this_property": ["Our DFT code, r²SCAN single point with Bader charges (10 atoms, 384 k-points): 49 s on 4 vCPUs (AMD EPYC)."]}}